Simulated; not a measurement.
{"formula": "CaMnGe2", "space_group": "P2_1/m", "property": "magnetic ground state among collinear orders", "method": {"name": "r²SCAN", "program": "dft", "known_error": "On metals of V to Ni other than oxides and halides in our tests, it told rightly whether a magnet has a net moment or is an antiferromagnet in 82 of 96, made strong magnets' net moments 14% too large on average, and gave moments to 13 of 22 that have no magnetic order. Its competing phases and elements may have used any of our builds. Put on one zero, their energies agreed within 0.13 meV per atom in nine of ten, but about one magnetic run in fifty ended in another state."}, "notes": ["The moments are spins alone, and a site's is that within a sphere whose radius is about 0.4 of its atom's shortest bond.", "A label such as Ge2 counts that element's sites, in the structure's order.", "Plain r²SCAN's moments in the antiferromagnetic metals that we tested were about right where the measured ones are large, but 1 to 2 μB too high where those are about 2 μB or less. Plain r²SCAN also gives moments, small or large, to many metals that have no magnetic order."], "caution": "Some of these results are doubtful; see the notes after them.", "structure": {"cell": {"a": 4.744, "b": 3.957, "c": 8.761, "beta": 98.91}, "sites": [["Ca", "2e", 0.0599, 0.25, 0.1899], ["Mn", "2e", 0.3824, 0.25, 0.6206], ["Ge", "2e", 0.4624, 0.25, 0.9119], ["Ge", "2e", 0.8488, 0.25, 0.5389]], "relaxed_in": "r²SCAN", "starting_structure": "a calculated one from the Alexandria database"}, "values": {"magnetic_order": "antiferromagnetic", "kind_of_order_is_decided_in_this_method": true, "net_moment_μB_per_formula_unit": 0.0, "site_moments_μB": {"Mn": [3.46, -3.46], "Ge2": [0.06, -0.06]}, "list_of_orders": [{"order": "the ground state's order (spins opposed in none of the Mn–Mn pairs at 3.14 Å, all at 4.38 Å and all at 6.89 Å)", "energy_meV_per_magnetic_atom": -95}, {"order": "spins opposed in none of the Mn–Mn pairs at 3.14 Å, all at 4.38 Å and none at 6.89 Å", "energy_meV_per_magnetic_atom": -81}, {"order": "spins opposed in all of the Mn–Mn pairs at 3.14 Å, all at 4.38 Å and all at 6.89 Å", "energy_meV_per_magnetic_atom": -72}, {"order": "spins opposed in all of the Mn–Mn pairs at 3.14 Å, all at 4.38 Å and none at 6.89 Å", "energy_meV_per_magnetic_atom": -71}, {"order": "parallel spins", "energy_meV_per_magnetic_atom": 0}]}, "ground_state": {"method": "r²SCAN", "program": "dft", "energy_above_hull_meV_per_atom": 98}, "notes_on_the_results": {"notes": ["By their coarse meshes of k-points, the list's energies can be several meV off.", "Spins are parallel out to 3.96 Å, and opposed in all of the Mn–Mn pairs at 4.38 Å and in all at 4.74 Å. The spins form alternating (101) layers, 3.9 Å apart.", "This is the lowest state found from ten collinear starts. The list's distances and energies, per Mn, are from rougher runs with fewer k-points, on the structure relaxed from parallel spins. With the two compared states relaxed and with the full k-points, this state lies 104 meV per Mn below parallel spins. The list leaves out further states, from −18.4 up."]}}